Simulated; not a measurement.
{"formula": "SrHfN2", "space_group": "R-3m", "property": "point defect", "of": {"defect": "N vacancy"}, "method": {"name": "r²SCAN supercell at one k-point, searched from several starting structures in PBEsol, corrected for its size, and set against HSE06's band edges", "program": "VASP 6.6.1, with our DFT code for the band edges and the permittivity, and pydefect 0.10.1 for the correction", "known_error": "Seven anion vacancies' levels were 0.6 eV from measured ones on average; formation energies were 0.5 eV off for Schottky and Frenkel pairs, nearly all in halides, and a like calculation of neutral oxygen vacancies was 0.8 eV off."}, "notes": ["Charges from +3 to +1 were calculated, in a supercell of 64 atoms whose images lie 9.7 Å apart. There, at one mean-value k-point, away from Γ, VASP relaxed five defect structures with PBEsol, and then, with r²SCAN, the best at each charge that the defect held. A relaxation stops, often at its first step in the second functional, once it is predicted to gain under 4 meV more in the first or 8 meV in the second, and that gain is counted. One that runs out of steps may have up to 50 meV left. The size correction (after Kumagai and Oba) uses a static permittivity of 39 to 143 by axis.", "The remaining notes are on the crystal's structure and ground state.", "A real form can lie above another if it is made at high pressure or temperature. DFT can also misrank two forms, as r²SCAN puts rutile above anatase, and hcp Co above bcc."], "caution": "Some of these results are doubtful; see the notes after them.", "structure": {"cell": {"a": 3.341, "c": 17.712}, "sites": [["Sr", "3a", 0, 0, 0], ["Hf", "3b", 0, 0, 0.5], ["N", "6c", 0, 0, 0.2328]], "relaxed_in": "r²SCAN", "starting_structure": "a calculated one from the Materials Project"}, "values": {"host_band_gap_eV": 1.19, "stable_charges": [3, 2, 1], "further_charges_may_be_stable": true, "transition_levels": [{"charges": "+3/+2", "above_valence_band_eV": 0.55, "below_conduction_band_eV": 0.64}, {"charges": "+2/+1", "above_valence_band_eV": null, "below_conduction_band_eV": null}], "formation_energy_with_fermi_level_at_valence_band_top_eV": {"+3": -2.53, "+2": -1.98, "+1": null}, "formation_energy_with_fermi_level_in_mid_gap_eV": -0.79, "growth_for_these_energies": {"favours_the_defect": "most", "chemical_potentials_from_elements_at_0_K_eV": {"N": -2.45}, "in_equilibrium_with": ["elemental Sr", "solid SrHf₂N₃ from our own calculations"]}, "opposite_growth": {"chemical_potentials_from_elements_at_0_K_eV": {"N": -1.03}, "in_equilibrium_with": ["N₂ gas at 1000 K and 1 bar"], "adds_to_formation_energy_eV": 1.42}, "unpaired_electrons": {"+3": 0, "+2": 1}, "capture_of_a_carrier": {"charge_before": 3, "captures": "electron", "zero_phonon_line_eV": 0.63, "relaxation_energy_eV": 0.51, "mean_phonon_energy_meV": 44, "huang_rhys_factor": 11.4, "classical_barrier_to_nonradiative_capture_eV": 0.01, "emission_peak_if_radiative_eV": null, "emission_width_at_300_K_eV": null}}, "ground_state": {"method": "r²SCAN", "program": "our DFT code", "energy_above_hull_meV_per_atom": 17, "magnetic_order": "none"}, "notes_on_the_results": {"notes": ["Aligned by the mean electrostatic potential, HSE06's valence-band top lies 0.45 eV below r²SCAN's, and its conduction-band bottom 0.09 eV above r²SCAN's, whose gap is 0.65 eV with the supercell's settings. These values leave out spin–orbit coupling, which narrows the ground state's gap by 0.04 eV. Unless it is said below, a deep level stays put while those edges move, so its depth changes by that edge's shift.", "The level (+2/+1) isn't given: a further electron may well be held like the one before it, but this method can't show how deeply. It isn't known whether the defect can turn negative.", "At a charge of +3, its 3 nearest Hf (at first 2.26 Å away) move about 0.25 Å outwards, and its 3 nearest Sr (at first 2.63 Å away) move about 0.1 Å outwards. At a charge of +2, with one unpaired electron and 62% of the atoms' spin on three Hf and three Sr, its 3 nearest Hf (at first 2.26 Å away) move about 0.2 Å outwards, and its 3 nearest Sr (at first 2.63 Å away) move about 0.05 Å outwards.", "At a charge of +3 the defect can capture an electron from the conduction-band bottom, which frees 0.63 eV. The atoms then move, by 1.7 amu^½ Å in mass-weighted distance, and give 0.51 eV to phonons, so the emission peaks at 0.13 eV. Of that relaxation, 0.31 eV is the correction for the cell's size, mostly for the ions' polarisation beyond it. The motion and its forces are only those within the cell. By the forces that set off that motion, the phonons' mean energy is 44 meV, and so the Huang–Rhys factor is 11. That makes the band 0.35 eV wide at half its height in the cold, and 0.42 eV at 300 K. The two states' parabolas cross 0.01 eV up, which is the classical barrier to capture without light. Any error in HSE06's gap passes into these energies. Stiff modes rule the phonons' mean energy, so the Huang–Rhys factor is a lower bound. By these energies so much of what the capture frees goes to phonons that it would hardly give light, so its peak and width are only for information. In our tests in GaN, this method's emission peaks were 0.15 to 0.9 eV too low.", "These further numbers aren't settled. By r²SCAN's own states, at +3, +2 and +1, (+2/+1) lies 0.39 eV inside the conduction band.", "Whether a charge more negative than +1 is stable isn't known, since that turns on an energy that this method can't give.", "These numbers aren't settled, and are only for information. With the Fermi level at the valence-band top, the formation energy came out at −0.79 eV or less at a charge of +1 and 0.39 eV or less at 0. A bound isn't a run's energy, but that of the next charge with a weakly bound carrier added.", "N₂ is taken as no richer than at 1000 K and 1 bar, and all else is at 0 K. With the Fermi level less than 0.99 eV above the valence-band top its energy is below zero, so it would form until it had pushed the Fermi level back.", "The remaining notes are on the crystal's structure and ground state.", "The crystal lies 17 meV per atom above another structure of this formula, one from the Materials Project in space group P4/nmm.", "At its size, the gap in r²SCAN is typically 20 to 40% too narrow, by our tests, and can be under half the real one."]}, "run_times": {"this_property": ["Our DFT code, r²SCAN single point (4 atoms, 196 k-points): 7 s on 4 vCPUs (Intel Xeon).", "Our DFT code, HSE06 single point (4 atoms, 256 k-points): 21 s on 16 vCPUs (AMD EPYC).", "Our DFT code, r²SCAN single point with band energies (4 atoms, 432 k-points, bands at 4 k-points): 10 s on 4 vCPUs (Intel Xeon).", "Our DFT code, r²SCAN DFPT Γ-point phonons, permittivity and Born charges with their ground state (4 atoms, 400 k-points, 1,350-point k-mesh for the density and further k-points of its own for the field's response): 3.5 min on 4 vCPUs (AMD EPYC).", "pydefect, finite-size charge corrections, 10 runs: 2 to 3 s each on 4 vCPUs, summing to 23 s.", "Its runs, timed or not, include those on the perfect crystal, and any on an element, but not those behind its hull of competing phases."]}}